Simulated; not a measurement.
{"formula": "K3PaSn2Te6", "space_group": "C2/m", "property": "relaxed structure and formation energy", "method": {"name": "r²SCAN+rVV10", "program": "dft", "known_error": "On compounds of Pa to Cm in our tests, with or without rVV10, it missed over 50 measured formation enthalpies by 0.07 to 0.08 eV per atom and 147 volumes by 2.2% on average. Its competing phases and elements may have used any of our builds. Put on one zero, their energies agreed within 0.13 meV per atom in nine of ten, but about one magnetic run in fifty ended in another state."}, "notes": ["A learned potential took the relaxation's first steps, and DFT finished it. No distortion of lower symmetry was looked for, except any that an order of spins or orbitals brings, so the crystal may be unstable against one.", "The values with spin–orbit coupling rest on a further run, with no atom moved. All the others leave it out. With Pa to Cm we haven't tested the coupling's effect on the formation energy against measurement, and it can differ much between functionals and between programs.", "The hull is built from a list of measured and predicted phases of these elements, in the same method. Most of those were relaxed by a learned potential and then loosely by DFT, which in a few left the potential's cell as it was.", "In our tests the cohesive energies of Th to Cm missed by up to 1 eV per atom.", "A label such as K1 counts that element's sites, in the structure's order.", "Our list of phases has no other structure of this formula, so none was compared.", "Few compounds of Pa have been made, so a missing competing phase is likelier than usual.", "Protactinium has no stable isotope, so this crystal is radioactive.", "Without spin–orbit coupling, a narrow gap in r²SCAN+rVV10 of a compound of Sb, Te, Hg or Tl can be too wide as well as too narrow.", "With spin–orbit coupling a gap in r²SCAN+rVV10 is usually too narrow, so it needn't be nearer the real one than the gap without."], "structure": {"cell": {"a": 7.943, "b": 13.75, "c": 8.351, "beta": 108.44}, "sites": [["K", "2a", 0, 0, 0], ["K", "4g", 0, 0.3265, 0], ["Pa", "2d", 0, 0.5, 0.5], ["Sn", "4h", 0, 0.1653, 0.5], ["Te", "4i", 0.2532, 0, 0.711], ["Te", "8j", 0.2283, 0.3409, 0.7086]], "relaxed_in": "r²SCAN+rVV10", "before_relaxation": {"source": "a calculated one from the Alexandria database", "space_group": "C2/m", "cell": {"a": 8.033, "b": 13.912, "c": 8.485, "beta": 108.4}, "sites": [["K", "2a", 0, 0, 0], ["K", "4g", 0, 0.327, 0], ["Pa", "2d", 0, 0.5, 0.5], ["Sn", "4h", 0, 0.1655, 0.5], ["Te", "4i", 0.2535, 0, 0.707], ["Te", "8j", 0.2266, 0.3418, 0.7056]]}}, "values": {"formation_energy_eV_per_atom": -0.941, "energy_above_hull_meV_per_atom": 0, "cohesive_energy_eV_per_atom": 3.57, "band_gap_eV": 0.93, "gap_is_direct": false, "least_direct_gap_eV": 0.95, "density_g_per_cm3": 5.19, "volume_Å3_per_atom": 36.05, "magnetic_order": "none", "formation_energy_with_spin_orbit_eV_per_atom": -0.943, "band_gap_with_spin_orbit_eV": 0.76, "least_direct_gap_with_spin_orbit_eV": 0.82, "dimensions_of_bonding": 3, "is_polar": false, "nearest_neighbours_Å": {"Pa–Te": 3.02, "Sn–Te": 3.17, "K–Te": 3.47}, "neighbours": {"K1": "6 Te (4 at 3.47 and 2 at 3.60 Å) [KTe₆ octahedron, angles 78 to 102°]", "K2": "6 Te (2 at 3.47, 2 at 3.52 and 2 at 3.54 Å) [KTe₆ octahedron, angles 77 to 100°]", "Pa": "6 Te at 3.02 Å [PaTe₆ octahedron]", "Sn": "6 Te (4 at 3.17 and 2 at 3.19 Å) [SnTe₆ octahedron, angles 81 to 96°]", "Te1": "1 Pa at 3.02 Å, 2 Sn at 3.17 Å and 3 K (2 at 3.52 and 1 at 3.60 Å)", "Te2": "1 Pa at 3.02 Å, 2 Sn at 3.17 and 3.19 Å and 3 K (2 at 3.47 and 1 at 3.54 Å)"}, "lowest_mixture_of_other_formulas": [{"formula": "K3PaTe4", "space_group": "P2/c", "share_of_atoms": 0.667, "formation_energy_eV_per_atom": -1.236, "structure_is_by_analogy": true}, {"formula": "SnTe", "space_group": "Fm-3m", "share_of_atoms": 0.333, "formation_energy_eV_per_atom": -0.283, "structure_is_from": "the Materials Project"}], "energy_above_that_mixture_meV_per_atom": -23}, "notes_on_the_results": {"notes": ["Through its 6 Te, Pa shares edges with 6 Sn. Through its 6 Te, Sn shares edges with 3 Pa and 3 Sn. That count leaves out K.", "The formation energy is relative to bcc K, tetragonal Pa, grey Sn and trigonal Te.", "The relaxed crystal is itself among the listed phases, one from Alexandria.", "No moments survive from a start with parallel spins.", "The band gap is indirect, from Γ to the zone-boundary point k = (0, 1, 0.5). The least direct gap lies at the zone-boundary point k = (0, 0, 0.5). Here k is in the reciprocal axes of the conventional cell."]}, "run_times": {"relaxation_and_ground_state": ["The learned potential PET-MAD, first guess at the structure, which DFT may not use (12 atoms): 13 s on 4 vCPUs (AMD EPYC).", "r²SCAN+rVV10 single point, 2 runs (12 atoms): 23 s (30 k-points) and 38 s (3×3×3 k-mesh, spin-polarised) on 4 vCPUs (Intel Xeon).", "r²SCAN+rVV10 single point (12 atoms, 128 k-points): 16 s on 16 vCPUs (Intel Xeon).", "r²SCAN+rVV10 relaxation, 2 runs (12 atoms): 13 s (100 k-points, 2 steps) and 17 s (45 k-points, 7 steps) on 16 vCPUs (Intel Xeon).", "r²SCAN+rVV10 single point with band energies, 2 runs (12 atoms, 63 k-points): 25 s (bands at 41 k-points) and 29 s (bands at 86 k-points) on 16 vCPUs (Intel Xeon).", "r²SCAN+rVV10+SOC single point with band energies, 2 runs (12 atoms, 30 k-points): 28 s (with a search for the band edges over many further k-points) and 35 s (bands at 9 k-points) on 16 vCPUs (Intel Xeon).", "Together these used 48 vCPU-minutes."]}}